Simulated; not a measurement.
{"formula": "C9H7BN10", "space_group": "P-1", "property": "refractive index and optical absorption", "method": {"name": "r²SCAN+rVV10 by independent particles, moved to HSE06's gap, without excitons, local fields, phonons or spin–orbit coupling", "program": "dft", "known_error": "In our tests on three crystals of molecules or rare-gas atoms the refractive index was 6 to 9% too high, partly because their relaxed cells are denser than the measured ones."}, "notes": ["Local fields, which are strong in a molecule or a molecular ion, would lower the index most along its bonds, and can halve the birefringence.", "The onsets rest on HSE06's gap, which is too narrow in such crystals, and leave out excitons, which lower a real edge and so take back much of that error, or reverse it. In our two tests, that gap lay 0.3 and 0.4 eV above the measured edge of absorption.", "Coordinates of k are in the reciprocal axes of the conventional cell.", "The remaining notes are on the crystal's structure and ground state.", "In a crystal of molecules, the gap in r²SCAN+rVV10 was typically 35 to 45% narrower than by G₀W₀ in our tests."], "values": {"refractive_index_at_long_wavelengths": 1.89, "electronic_permittivity": 3.56, "refractive_index_at_589_nm": 1.96, "refractive_index_at_589_nm_by_polarisation": {"at 25° from a": 1.87, "at 19° from b": 1.93, "at 31° from c": 2.06}, "birefringence_at_long_wavelengths": 0.146, "birefringence_at_589_nm": 0.19, "abbe_number": 16, "onset_of_direct_absorption_at_1_per_μm_eV": 3.6, "onset_above_band_gap_eV": 0.09, "onset_of_direct_absorption_at_10_per_μm_eV": 3.8, "direct_absorption_at_589_nm_per_μm": 0, "efficiency_of_an_ideal_solar_cell_0.5_μm_thick_by_direct_absorption_percent": 0.9}, "structure": {"cell": {"a": 7.05, "b": 8.084, "c": 11.448, "alpha": 104.58, "beta": 96.15, "gamma": 112.56}, "sites": [["C", "2i", 0.2218, 0.4037, 0.1055], ["C", "2i", 0.2286, 0.2269, 0.0677], ["C", "2i", 0.2326, 0.5018, 0.0228], ["C", "2i", 0.2432, 0.1487, 0.9494], ["C", "2i", 0.2467, 0.4264, 0.9003], ["C", "2i", 0.2507, 0.246, 0.8626], ["C", "2i", 0.2549, 0.5254, 0.8148], ["C", "2i", 0.2694, 0.4484, 0.6968], ["C", "2i", 0.2715, 0.2713, 0.664], ["H", "2i", 0.2098, 0.4624, 0.1991], ["H", "2i", 0.223, 0.1496, 0.1329], ["H", "2i", 0.2274, 0.6381, 0.0488], ["H", "2i", 0.2479, 0.0127, 0.9234], ["H", "2i", 0.2507, 0.6622, 0.8427], ["H", "2i", 0.2805, 0.5208, 0.6284], ["H", "2i", 0.2825, 0.2061, 0.5719], ["B", "2i", 0.2535, 0.9643, 0.6919], ["N", "2i", 0.0606, 0.8153, 0.7137], ["N", "2i", 0.1169, 0.2248, 0.3396], ["N", "2i", 0.2095, 0.8654, 0.2435], ["N", "2i", 0.2463, 0.6478, 0.4277], ["N", "2i", 0.2508, 0.7819, 0.4927], ["N", "2i", 0.2547, 0.9296, 0.5542], ["N", "2i", 0.2602, 0.1713, 0.7418], ["N", "2i", 0.2899, 0.2739, 0.3835], ["N", "2i", 0.3806, 0.9485, 0.2417], ["N", "2i", 0.4432, 0.9573, 0.7664]], "relaxed_in": "r²SCAN+rVV10", "starting_structure": "a measured one from the Crystallography Open Database"}, "ground_state": {"method": "r²SCAN+rVV10", "program": "dft", "energy_above_hull_meV_per_atom": 383, "magnetic_order": "none"}, "notes_on_the_results": {"notes": ["Every transition is moved up by 0.80 eV, which makes the least direct gap 3.56 eV, as in HSE06. The band gap in HSE06 is 3.51 eV, and without phonons nothing is absorbed between the two.", "The transition across r²SCAN+rVV10's least direct gap, at a point near k = (0.3, 0.08, −0.21), is weak: its Kane energy 2|p|²/m is 0.01 eV, as a mean over polarisations. The first transition at that point whose mean Kane energy is 1 eV or more lies 1.06 eV higher.", "Some polarisation reaches 1 per μm at 3.57 eV, and at 3.88 eV all of them do, a spread of 0.31 eV. The first polarisation lies at 35° from b and the last nearly perpendicular to the bc plane, 71° apart.", "Up to 11 eV, the mean ε₂, smoothed by 0.1 eV, has peaks of 2.1 at 4.1 eV, 3.7 at 4.7 eV, 5.3 at 6.3 eV and 4.9 at 7.2 eV.", "The remaining notes are on the crystal's structure and ground state.", "Its volume ends 5% smaller than in the measured structure from which it began. The calculation leaves out thermal and zero-point expansion."]}, "run_times": {"this_property": ["HSE06 single point with band energies (54 atoms, 18 k-points, bands at 8 k-points): 30 s on 32 vCPUs (AMD EPYC).", "r²SCAN+rVV10 single point with independent-particle optics (54 atoms, 40 k-points, 231 bands, k·p interpolation between the k-points): 32 s on 16 vCPUs (AMD EPYC).", "r²SCAN+rVV10 single point with independent-particle optics (54 atoms, 40 k-points, 1 k-point for the optics, 77 empty bands): 33 s on 16 vCPUs (AMD EPYC).", "Together these used 33 vCPU-minutes."]}}